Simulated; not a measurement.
{"material": "amorphous Mg₀.₆Y₀.₄O₁.₂ on 4H-SiC", "family": "amorphous insulators on GaN and silicon carbide", "design": {"channel": "4H-SiC", "host": "Mg", "guest": "Y", "share": 0.4, "nitrogen": 0}, "what": "one periodic stack of amorphous Mg₀.₆Y₀.₄O₁.₂ and 4H-SiC(0001), with two interfaces", "formula": "Mg30Y20C120H24O72Si120", "method": "Quenched from the melt with the learned potential PET-MAD, and partly relaxed in r²SCAN with the channel's inner planes held. The barriers use this stack's line-up, HSE06 edges for the channel, and dielectric-dependent PBE0 edges for the vibrating glass. The channel is two mirrored halves, whose backs are capped with hydrogen and face each other across a gap.", "check_against_measurements": {"summary": "Barriers for holes were compared with 18 photoemission values from three groups, mostly of simple oxides on GaN. A change of insulator within one group's values was 0.63 eV off, against 1.03 eV for predicting no change, but among the metal oxides alone it was hardly better than predicting no change. Barriers for electrons failed the same check (1.6 eV off, no better than no change), and oxynitrides, the interface's own dipole and the other properties are unchecked.", "properties": {"barrier for holes": {"bar": "missed, with an error in a change of 0.63 eV, where 0.5 was allowed and predicting no change gives 1.03", "least_change_taken_as_resolved": "0.65 eV"}}, "failed": {"barrier for electrons": "an error in a change of 1.63 eV, against a bar of 0.50 and 1.60 for predicting no change"}}, "known_limit": "Against 12 measured cases on GaN and SiC, ten of this method's conduction edges were within about 0.8 eV, as often high as low. MgO's was about 3 eV too low, and that of an oxide of Al and Ti 1.5 eV too high. So a change in the barrier for electrons between insulators was no better than predicting none.", "caveats": ["By our own rule, a cell is partly crystallised if its cations' strongest Bragg peak is over half a perfect crystal's. Glassy ones have 0.15 to 0.4 of it, and some lie between.", "The hybrid's gaps of these glasses can miss those of real films by about 2 eV either way. Silica's is 9.9 eV against a measured 8.9 (Afanas'ev and Stesmans, 2000), and MgO's barriers on GaN are 2.3 eV for holes and 0.1 for electrons, against a measured 1.2 and 2.8 (Supardan and colleagues, 2019)."], "why_null": "On GaN, this method put the conduction edge about 3 eV too low for MgO, and 1.5 eV too high for an oxide of Al and Ti, so it gives no barrier for electrons for insulators like those.", "quench_ps": 13.8, "partly_crystallised": false, "strongest_bragg_peak_of_the_cations": 0.351, "barriers_ev": {"electrons": null, "holes": 2.558}, "r2scan_gap_at_one_k_point_ev": 2.052, "largest_force_left_ev_angstrom": 0.082, "structure_from_learned_potential": {"lattice_angstrom": [[9.228, 5.328, 0.0], [-9.228, 5.328, 0.0], [0.0, 0.0, 46.314]], "sites_fractional": [["Si", 1.0, 0.5028, 0.5915], ["Si", 0.1654, 0.8346, 0.5929], ["Si", 0.9979, 0.9999, 0.5928], ["Si", 0.1657, 0.3357, 0.5903], ["Si", 0.333, 0.6695, 0.5914], ["Si", 0.333, 0.1678, 0.5918], ["Si", 0.4989, 0.5006, 0.5907], ["Si", 0.6662, 0.8359, 0.5916], ["Si", 0.4989, 0.0018, 0.5925], ["Si", 0.6682, 0.3349, 0.592], ["Si", 0.8348, 0.6683, 0.5923], ["Si", 0.8321, 0.1677, 0.5916], ["C", 0.1666, 0.6693, 0.5784], ["C", 0.332, 0.0006, 0.5788], ["C", 0.1653, 0.1668, 0.5787], ["C", 0.3332, 0.5025, 0.5777], ["C", 0.4998, 0.8356, 0.5783], ["C", 0.5001, 0.3339, 0.5783], ["C", 0.6672, 0.6682, 0.5786], ["C", 0.8334, 0.0012, 0.5783], ["C", 0.6654, 0.1673, 0.5784], ["C", 0.8333, 0.5019, 0.5782], ["C", 0.9999, 0.835, 0.5788], ["C", 0.9987, 0.335, 0.5779], ["Si", 0.1666, 0.6674, 0.5374], ["Si", 0.333, 0.9999, 0.5377], ["Si", 0.1661, 0.1662, 0.5375], ["Si", 0.3333, 0.5006, 0.537], ["Si", 0.5, 0.8339, 0.5374], ["Si", 0.5, 0.3332, 0.5373], ["Si", 0.667, 0.6671, 0.5375], ["Si", 0.8334, 0.0001, 0.5375], ["Si", 0.6662, 0.1666, 0.5375], ["Si", 0.8333, 0.5004, 0.5374], ["Si", 0.0, 0.8336, 0.5377], ["Si", 0.9995, 0.3336, 0.5372], ["C", 0.1667, 0.5, 0.5239], ["C", 0.3333, 0.8333, 0.5239], ["C", 0.1667, 1.0, 0.5239], ["C", 0.3333, 0.3333, 0.5239], ["C", 0.5, 0.6667, 0.5239], ["C", 0.5, 0.1667, 0.5239], ["C", 0.6667, 0.5, 0.5239], ["C", 0.8333, 0.8333, 0.5239], ["C", 0.6667, 1.0, 0.5239], ["C", 0.8333, 0.3333, 0.5239], ["C", 0.0, 0.6667, 0.5239], ["C", 0.0, 0.1667, 0.5239], ["Si", 0.1667, 0.5, 0.483], ["Si", 0.3333, 0.8333, 0.483], ["Si", 0.1667, 1.0, 0.483], ["Si", 0.3333, 0.3333, 0.483], ["Si", 0.5, 0.6667, 0.483], ["Si", 0.5, 0.1667, 0.483], ["Si", 0.6667, 0.5, 0.483], ["Si", 0.8333, 0.8333, 0.483], ["Si", 0.6667, 1.0, 0.483], ["Si", 0.8333, 0.3333, 0.483], ["Si", 0.0, 0.6667, 0.483], ["Si", 0.0, 0.1667, 0.483], ["C", 0.1667, 0.6667, 0.4694], ["C", 0.3333, 0.0, 0.4694], ["C", 0.1667, 0.1667, 0.4694], ["C", 0.3333, 0.5, 0.4694], ["C", 0.5, 0.8333, 0.4694], ["C", 0.5, 0.3333, 0.4694], ["C", 0.6667, 0.6667, 0.4694], ["C", 0.8333, 0.0, 0.4694], ["C", 0.6667, 0.1667, 0.4694], ["C", 0.8333, 0.5, 0.4694], ["C", 0.0, 0.8333, 0.4694], ["C", 0.0, 0.3333, 0.4694], ["Si", 0.1667, 0.6667, 0.4286], ["Si", 0.3333, 0.0, 0.4286], ["Si", 0.1667, 0.1667, 0.4286], ["Si", 0.3333, 0.5, 0.4286], ["Si", 0.5, 0.8333, 0.4286], ["Si", 0.5, 0.3333, 0.4286], ["Si", 0.6667, 0.6667, 0.4286], ["Si", 0.8333, 0.0, 0.4286], ["Si", 0.6667, 0.1667, 0.4286], ["Si", 0.8333, 0.5, 0.4286], ["Si", 0.0, 0.8333, 0.4286], ["Si", 0.0, 0.3333, 0.4286], ["C", 1.0, 0.5, 0.4151], ["C", 0.1667, 0.8333, 0.4151], ["C", 0.0, 0.0, 0.4151], ["C", 0.1667, 0.3333, 0.4151], ["C", 0.3333, 0.6667, 0.4151], ["C", 0.3333, 0.1667, 0.4151], ["C", 0.5, 0.5, 0.4151], ["C", 0.6667, 0.8333, 0.4151], ["C", 0.5, 1.0, 0.4151], ["C", 0.6667, 0.3333, 0.4151], ["C", 0.8333, 0.6667, 0.4151], ["C", 0.8333, 0.1667, 0.4151], ["Si", 1.0, 0.5, 0.3742], ["Si", 0.1667, 0.8333, 0.3742], ["Si", 0.0, 0.0, 0.3742], ["Si", 0.1667, 0.3333, 0.3742], ["Si", 0.3333, 0.6667, 0.3742], ["Si", 0.3333, 0.1667, 0.3742], ["Si", 0.5, 0.5, 0.3742], ["Si", 0.6667, 0.8333, 0.3742], ["Si", 0.5, 1.0, 0.3742], ["Si", 0.6667, 0.3333, 0.3742], ["Si", 0.8333, 0.6667, 0.3742], ["Si", 0.8333, 0.1667, 0.3742], ["C", 0.1667, 0.6667, 0.3606], ["C", 0.3333, 0.0, 0.3606], ["C", 0.1667, 0.1667, 0.3606], ["C", 0.3333, 0.5, 0.3606], ["C", 0.5, 0.8333, 0.3606], ["C", 0.5, 0.3333, 0.3606], ["C", 0.6667, 0.6667, 0.3606], ["C", 0.8333, 0.0, 0.3606], ["C", 0.6667, 0.1667, 0.3606], ["C", 0.8333, 0.5, 0.3606], ["C", 0.0, 0.8333, 0.3606], ["C", 0.0, 0.3333, 0.3606], ["H", 0.1667, 0.6667, 0.3375], ["H", 0.3333, 0.0, 0.3375], ["H", 0.1667, 0.1667, 0.3375], ["H", 0.3333, 0.5, 0.3375], ["H", 0.5, 0.8333, 0.3375], ["H", 0.5, 0.3333, 0.3375], ["H", 0.6667, 0.6667, 0.3375], ["H", 0.8333, 0.0, 0.3375], ["H", 0.6667, 0.1667, 0.3375], ["H", 0.8333, 0.5, 0.3375], ["H", 0.0, 0.8333, 0.3375], ["H", 0.0, 0.3333, 0.3375], ["Si", 0.9986, 0.5007, 0.0], ["Si", 0.1705, 0.8364, 0.9984], ["Si", 0.0043, 0.0039, 0.9995], ["Si", 0.1687, 0.3349, 0.0], ["Si", 0.3363, 0.6687, 0.9995], ["Si", 0.3373, 0.1694, 0.0002], ["Si", 0.5014, 0.5022, 0.9996], ["Si", 0.6708, 0.8317, 0.9983], ["Si", 0.5026, 0.9997, 0.0], ["Si", 0.663, 0.3294, 0.0018], ["Si", 0.8334, 0.6661, 0.0015], ["Si", 0.8308, 0.168, 0.9989], ["C", 0.168, 0.6682, 0.0126], ["C", 0.3355, 0.0009, 0.0133], ["C", 0.1689, 0.1688, 0.0135], ["C", 0.3341, 0.5017, 0.0134], ["C", 0.5035, 0.8328, 0.0128], ["C", 0.5001, 0.3356, 0.0141], ["C", 0.6675, 0.6669, 0.0139], ["C", 0.8353, 0.0017, 0.0121], ["C", 0.6665, 0.1651, 0.0143], ["C", 0.8327, 0.4985, 0.0141], ["C", 0.0028, 0.8355, 0.0128], ["C", 0.0003, 0.3338, 0.0128], ["Si", 0.1671, 0.6672, 0.0539], ["Si", 0.3336, 1.0, 0.0541], ["Si", 0.1669, 0.167, 0.0543], ["Si", 0.3334, 0.5004, 0.0542], ["Si", 0.5008, 0.8331, 0.0539], ["Si", 0.4998, 0.3338, 0.0546], ["Si", 0.6664, 0.6668, 0.0544], ["Si", 0.8335, 0.0002, 0.0537], ["Si", 0.6666, 0.166, 0.0546], ["Si", 0.8333, 0.4997, 0.0547], ["Si", 0.0009, 0.8342, 0.0541], ["Si", 1.0, 0.3333, 0.0541], ["C", 0.1667, 0.5, 0.0678], ["C", 0.3333, 0.8333, 0.0678], ["C", 0.1667, 1.0, 0.0678], ["C", 0.3333, 0.3333, 0.0678], ["C", 0.5, 0.6667, 0.0678], ["C", 0.5, 0.1667, 0.0678], ["C", 0.6667, 0.5, 0.0678], ["C", 0.8333, 0.8333, 0.0678], ["C", 0.6667, 1.0, 0.0678], ["C", 0.8333, 0.3333, 0.0678], ["C", 0.0, 0.6667, 0.0678], ["C", 0.0, 0.1667, 0.0678], ["Si", 0.1667, 0.5, 0.1087], ["Si", 0.3333, 0.8333, 0.1087], ["Si", 0.1667, 1.0, 0.1087], ["Si", 0.3333, 0.3333, 0.1087], ["Si", 0.5, 0.6667, 0.1087], ["Si", 0.5, 0.1667, 0.1087], ["Si", 0.6667, 0.5, 0.1087], ["Si", 0.8333, 0.8333, 0.1087], ["Si", 0.6667, 1.0, 0.1087], ["Si", 0.8333, 0.3333, 0.1087], ["Si", 0.0, 0.6667, 0.1087], ["Si", 0.0, 0.1667, 0.1087], ["C", 0.1667, 0.6667, 0.1223], ["C", 0.3333, 0.0, 0.1223], ["C", 0.1667, 0.1667, 0.1223], ["C", 0.3333, 0.5, 0.1223], ["C", 0.5, 0.8333, 0.1223], ["C", 0.5, 0.3333, 0.1223], ["C", 0.6667, 0.6667, 0.1223], ["C", 0.8333, 0.0, 0.1223], ["C", 0.6667, 0.1667, 0.1223], ["C", 0.8333, 0.5, 0.1223], ["C", 0.0, 0.8333, 0.1223], ["C", 0.0, 0.3333, 0.1223], ["Si", 0.1667, 0.6667, 0.1631], ["Si", 0.3333, 0.0, 0.1631], ["Si", 0.1667, 0.1667, 0.1631], ["Si", 0.3333, 0.5, 0.1631], ["Si", 0.5, 0.8333, 0.1631], ["Si", 0.5, 0.3333, 0.1631], ["Si", 0.6667, 0.6667, 0.1631], ["Si", 0.8333, 0.0, 0.1631], ["Si", 0.6667, 0.1667, 0.1631], ["Si", 0.8333, 0.5, 0.1631], ["Si", 0.0, 0.8333, 0.1631], ["Si", 0.0, 0.3333, 0.1631], ["C", 1.0, 0.5, 0.1766], ["C", 0.1667, 0.8333, 0.1766], ["C", 0.0, 0.0, 0.1766], ["C", 0.1667, 0.3333, 0.1766], ["C", 0.3333, 0.6667, 0.1766], ["C", 0.3333, 0.1667, 0.1766], ["C", 0.5, 0.5, 0.1766], ["C", 0.6667, 0.8333, 0.1766], ["C", 0.5, 1.0, 0.1766], ["C", 0.6667, 0.3333, 0.1766], ["C", 0.8333, 0.6667, 0.1766], ["C", 0.8333, 0.1667, 0.1766], ["Si", 1.0, 0.5, 0.2175], ["Si", 0.1667, 0.8333, 0.2175], ["Si", 0.0, 0.0, 0.2175], ["Si", 0.1667, 0.3333, 0.2175], ["Si", 0.3333, 0.6667, 0.2175], ["Si", 0.3333, 0.1667, 0.2175], ["Si", 0.5, 0.5, 0.2175], ["Si", 0.6667, 0.8333, 0.2175], ["Si", 0.5, 1.0, 0.2175], ["Si", 0.6667, 0.3333, 0.2175], ["Si", 0.8333, 0.6667, 0.2175], ["Si", 0.8333, 0.1667, 0.2175], ["C", 0.1667, 0.6667, 0.2311], ["C", 0.3333, 0.0, 0.2311], ["C", 0.1667, 0.1667, 0.2311], ["C", 0.3333, 0.5, 0.2311], ["C", 0.5, 0.8333, 0.2311], ["C", 0.5, 0.3333, 0.2311], ["C", 0.6667, 0.6667, 0.2311], ["C", 0.8333, 0.0, 0.2311], ["C", 0.6667, 0.1667, 0.2311], ["C", 0.8333, 0.5, 0.2311], ["C", 0.0, 0.8333, 0.2311], ["C", 0.0, 0.3333, 0.2311], ["H", 0.1667, 0.6667, 0.2542], ["H", 0.3333, 0.0, 0.2542], ["H", 0.1667, 0.1667, 0.2542], ["H", 0.3333, 0.5, 0.2542], ["H", 0.5, 0.8333, 0.2542], ["H", 0.5, 0.3333, 0.2542], ["H", 0.6667, 0.6667, 0.2542], ["H", 0.8333, 0.0, 0.2542], ["H", 0.6667, 0.1667, 0.2542], ["H", 0.8333, 0.5, 0.2542], ["H", 0.0, 0.8333, 0.2542], ["H", 0.0, 0.3333, 0.2542], ["O", 0.1606, 0.8317, 0.6287], ["Y", 0.8138, 0.6176, 0.7172], ["O", 0.2114, 0.4179, 0.8503], ["O", 0.1986, 0.1859, 0.9117], ["O", 0.0372, 0.7458, 0.742], ["O", 0.6267, 0.9987, 0.8526], ["Y", 0.4161, 0.8862, 0.8703], ["O", 0.6498, 0.9932, 0.6743], ["O", 0.4718, 0.7408, 0.743], ["O", 0.4303, 0.4628, 0.907], ["O", 0.6653, 0.8396, 0.6272], ["O", 0.5278, 0.3916, 0.8465], ["O", 0.5081, 0.1967, 0.6774], ["Mg", 0.1606, 0.5077, 0.9471], ["Y", 0.4198, 0.8006, 0.786], ["Mg", 0.7628, 0.0089, 0.8231], ["O", 0.7805, 0.6219, 0.783], ["O", 0.3325, 0.6711, 0.6271], ["Mg", 0.2043, 0.8609, 0.8203], ["O", 0.457, 0.2199, 0.7426], ["O", 0.1727, 0.3406, 0.9639], ["Y", 0.9804, 0.1793, 0.9322], ["O", 0.1063, 0.04, 0.7591], ["O", 0.6718, 0.3382, 0.6273], ["Mg", 0.1593, 0.6543, 0.6527], ["Mg", 0.0143, 0.5622, 0.7589], ["Mg", 0.9962, 0.3379, 0.6488], ["Y", 0.821, 0.5006, 0.8141], ["Y", 0.6611, 0.6642, 0.6563], ["O", 0.7351, 0.4107, 0.9114], ["O", 0.4897, 0.6802, 0.6786], ["Mg", 0.3483, 0.3329, 0.9419], ["Mg", 0.1455, 0.7177, 0.7091], ["O", 0.4129, 0.7694, 0.9084], ["Mg", 0.9607, 0.8209, 0.773], ["O", 0.3663, 0.3704, 0.6778], ["O", 0.8873, 0.5713, 0.8585], ["Y", 0.6457, 0.8701, 0.7104], ["O", 0.3493, 0.9663, 0.7888], ["Mg", 0.9986, 0.8312, 0.655], ["O", 0.8395, 0.6699, 0.6281], ["Mg", 0.812, 0.9998, 0.7669], ["O", 0.8226, 0.1733, 0.9635], ["Mg", 0.7797, 0.028, 0.8798], ["O", 0.0174, 0.0118, 0.9634], ["O", 0.3041, 0.751, 0.83], ["Y", 0.3352, 0.0004, 0.662], ["Mg", 0.3318, 0.5092, 0.6495], ["O", 0.3396, 0.1757, 0.965], ["Mg", 0.2955, 0.0521, 0.7575], ["O", 0.5657, 0.5271, 0.73], ["Mg", 0.2489, 0.0544, 0.8886], ["Y", 0.0007, 0.0273, 0.7155], ["O", 0.3348, 0.6708, 0.9632], ["Mg", 0.6078, 0.4764, 0.8871], ["O", 0.0314, 0.5329, 0.7998], ["O", 0.1435, 0.9997, 0.6822], ["O", 0.36, 0.5352, 0.7947], ["O", 0.9929, 0.9961, 0.6287], ["Mg", 0.2369, 0.3764, 0.8894], ["Y", 0.9551, 0.3242, 0.7116], ["O", 0.8238, 0.8407, 0.6841], ["O", 0.1657, 0.4827, 0.6748], ["Y", 0.1588, 0.2636, 0.7741], ["Mg", 0.813, 0.4895, 0.9495], ["O", 0.1665, 0.3434, 0.6258], ["Mg", 0.5117, 0.3394, 0.6496], ["O", 0.847, 0.3361, 0.6743], ["O", 0.1421, 0.552, 0.731], ["O", 0.493, 0.5029, 0.9645], ["O", 0.3958, 0.0275, 0.9112], ["Y", 0.5969, 0.644, 0.7688], ["Mg", 0.053, 0.0552, 0.8222], ["O", 0.8255, 0.0894, 0.7305], ["O", 0.6586, 0.3223, 0.9667], ["Y", 0.3219, 0.527, 0.7122], ["O", 0.8018, 0.1981, 0.9004], ["Mg", 0.6698, 0.1762, 0.6572], ["O", 0.306, 0.8048, 0.6805], ["O", 0.3359, 0.1721, 0.6275], ["O", 0.8324, 0.6587, 0.9663], ["O", 0.4955, 0.0002, 0.6281], ["Y", 0.1747, 0.1913, 0.6578], ["Mg", 0.1927, 0.5419, 0.8226], ["Y", 0.454, 0.1867, 0.8217], ["O", 0.8923, 0.9844, 0.8509], ["O", 0.7242, 0.6859, 0.8981], ["O", 0.2659, 0.2145, 0.8106], ["O", 0.6785, 0.4958, 0.6785], ["Mg", 0.8241, 0.0113, 0.6523], ["O", 0.4928, 0.4968, 0.6263], ["Mg", 0.4961, 0.3366, 0.7065], ["O", 0.8335, 0.1695, 0.6268], ["Y", 0.8719, 0.8227, 0.9343], ["Y", 0.9139, 0.4195, 0.888], ["O", 0.9818, 0.1627, 0.6781], ["Y", 0.5233, 0.6721, 0.9296], ["Mg", 0.3679, 0.4166, 0.8292], ["O", 0.6788, 0.818, 0.9632], ["O", 0.0202, 0.8544, 0.8173], ["O", 0.0937, 0.4128, 0.9105], ["Mg", 0.6484, 0.2996, 0.7577], ["O", 0.9467, 0.1245, 0.7966], ["O", 0.307, 0.0087, 0.8517], ["Mg", 0.35, 0.8533, 0.9404], ["O", 0.9927, 0.5018, 0.9641], ["O", 0.0611, 0.8814, 0.9029], ["Mg", 0.8392, 0.4958, 0.6545], ["O", 0.8295, 0.4282, 0.7381], ["Y", 0.9105, 0.7928, 0.8664], ["Mg", 0.4881, 0.8335, 0.6522], ["O", 0.8393, 0.9766, 0.9134], ["O", 0.1505, 0.2927, 0.7291], ["O", 0.1826, 0.8487, 0.9627], ["O", 0.8072, 0.8321, 0.7451], ["O", 0.9894, 0.6657, 0.6797], ["O", 0.6457, 0.878, 0.7921], ["O", 0.6603, 0.2861, 0.7992], ["Mg", 0.1923, 0.0187, 0.9425], ["O", 0.0008, 0.5055, 0.6269], ["Y", 0.6265, 0.168, 0.9324], ["O", 0.5061, 0.9974, 0.9648]]}, "structure_after_r2scan": {"lattice_angstrom": [[9.228, 5.328, 0.0], [-9.228, 5.328, 0.0], [0.0, 0.0, 46.314]], "sites_fractional": [["Si", 0.9992, 0.501, 0.5914], ["Si", 0.165, 0.8332, 0.5927], ["Si", 0.9971, 0.9985, 0.5926], ["Si", 0.165, 0.3343, 0.5904], ["Si", 0.3325, 0.6681, 0.5913], ["Si", 0.3327, 0.1665, 0.5917], ["Si", 0.4981, 0.4991, 0.5907], ["Si", 0.6655, 0.8349, 0.5915], ["Si", 0.4985, 0.0005, 0.5923], ["Si", 0.6678, 0.334, 0.5918], ["Si", 0.8346, 0.6671, 0.5921], ["Si", 0.8314, 0.1665, 0.5916], ["C", 0.166, 0.6678, 0.5784], ["C", 0.3316, 0.9995, 0.5788], ["C", 0.165, 0.1658, 0.5787], ["C", 0.3327, 0.5012, 0.5778], ["C", 0.4991, 0.8344, 0.5782], ["C", 0.4997, 0.333, 0.5782], ["C", 0.6667, 0.6671, 0.5787], ["C", 0.8327, 0.0002, 0.5783], ["C", 0.6651, 0.1663, 0.5784], ["C", 0.8331, 0.5008, 0.5781], ["C", 0.9997, 0.8339, 0.5787], ["C", 0.9981, 0.3336, 0.5779], ["Si", 0.1665, 0.6671, 0.5375], ["Si", 0.3329, 0.9996, 0.5377], ["Si", 0.1661, 0.166, 0.5376], ["Si", 0.3332, 0.5003, 0.5371], ["Si", 0.4998, 0.8337, 0.5374], ["Si", 0.5, 0.333, 0.5374], ["Si", 0.6669, 0.6668, 0.5376], ["Si", 0.8333, 1.0, 0.5375], ["Si", 0.6662, 0.1664, 0.5376], ["Si", 0.8333, 0.5002, 0.5374], ["Si", 0.0001, 0.8335, 0.5377], ["Si", 0.9993, 0.3333, 0.5373], ["C", 0.1667, 0.5, 0.5239], ["C", 0.3333, 0.8333, 0.5239], ["C", 0.1667, 1.0, 0.5239], ["C", 0.3333, 0.3333, 0.5239], ["C", 0.5, 0.6667, 0.5239], ["C", 0.5, 0.1667, 0.5239], ["C", 0.6667, 0.5, 0.5239], ["C", 0.8333, 0.8333, 0.5239], ["C", 0.6667, 1.0, 0.5239], ["C", 0.8333, 0.3333, 0.5239], ["C", 0.0, 0.6667, 0.5239], ["C", 0.0, 0.1667, 0.5239], ["Si", 0.1667, 0.5, 0.483], ["Si", 0.3333, 0.8333, 0.483], ["Si", 0.1667, 1.0, 0.483], ["Si", 0.3333, 0.3333, 0.483], ["Si", 0.5, 0.6667, 0.483], ["Si", 0.5, 0.1667, 0.483], ["Si", 0.6667, 0.5, 0.483], ["Si", 0.8333, 0.8333, 0.483], ["Si", 0.6667, 1.0, 0.483], ["Si", 0.8333, 0.3333, 0.483], ["Si", 0.0, 0.6667, 0.483], ["Si", 0.0, 0.1667, 0.483], ["C", 0.1667, 0.6667, 0.4694], ["C", 0.3333, 0.0, 0.4694], ["C", 0.1667, 0.1667, 0.4694], ["C", 0.3333, 0.5, 0.4694], ["C", 0.5, 0.8333, 0.4694], ["C", 0.5, 0.3333, 0.4694], ["C", 0.6667, 0.6667, 0.4694], ["C", 0.8333, 0.0, 0.4694], ["C", 0.6667, 0.1667, 0.4694], ["C", 0.8333, 0.5, 0.4694], ["C", 0.0, 0.8333, 0.4694], ["C", 0.0, 0.3333, 0.4694], ["Si", 0.1667, 0.6667, 0.4286], ["Si", 0.3333, 0.0, 0.4286], ["Si", 0.1667, 0.1667, 0.4286], ["Si", 0.3333, 0.5, 0.4286], ["Si", 0.5, 0.8333, 0.4286], ["Si", 0.5, 0.3333, 0.4286], ["Si", 0.6667, 0.6667, 0.4286], ["Si", 0.8333, 0.0, 0.4286], ["Si", 0.6667, 0.1667, 0.4286], ["Si", 0.8333, 0.5, 0.4286], ["Si", 0.0, 0.8333, 0.4286], ["Si", 0.0, 0.3333, 0.4286], ["C", 1.0, 0.5, 0.4151], ["C", 0.1667, 0.8333, 0.4151], ["C", 0.0, 0.0, 0.4151], ["C", 0.1667, 0.3333, 0.4151], ["C", 0.3333, 0.6667, 0.4151], ["C", 0.3333, 0.1667, 0.4151], ["C", 0.5, 0.5, 0.4151], ["C", 0.6667, 0.8333, 0.4151], ["C", 0.5, 1.0, 0.4151], ["C", 0.6667, 0.3333, 0.4151], ["C", 0.8333, 0.6667, 0.4151], ["C", 0.8333, 0.1667, 0.4151], ["Si", 1.0, 0.5, 0.3742], ["Si", 0.1667, 0.8333, 0.3742], ["Si", 0.0, 0.0, 0.3742], ["Si", 0.1667, 0.3333, 0.3742], ["Si", 0.3333, 0.6667, 0.3742], ["Si", 0.3333, 0.1667, 0.3742], ["Si", 0.5, 0.5, 0.3742], ["Si", 0.6667, 0.8333, 0.3742], ["Si", 0.5, 1.0, 0.3742], ["Si", 0.6667, 0.3333, 0.3742], ["Si", 0.8333, 0.6667, 0.3742], ["Si", 0.8333, 0.1667, 0.3742], ["C", 0.1667, 0.6667, 0.3606], ["C", 0.3333, 0.0, 0.3606], ["C", 0.1667, 0.1667, 0.3606], ["C", 0.3333, 0.5, 0.3606], ["C", 0.5, 0.8333, 0.3606], ["C", 0.5, 0.3333, 0.3606], ["C", 0.6667, 0.6667, 0.3606], ["C", 0.8333, 0.0, 0.3606], ["C", 0.6667, 0.1667, 0.3606], ["C", 0.8333, 0.5, 0.3606], ["C", 0.0, 0.8333, 0.3606], ["C", 0.0, 0.3333, 0.3606], ["H", 0.1667, 0.6667, 0.3375], ["H", 0.3333, 0.0, 0.3375], ["H", 0.1667, 0.1667, 0.3375], ["H", 0.3333, 0.5, 0.3375], ["H", 0.5, 0.8333, 0.3375], ["H", 0.5, 0.3333, 0.3375], ["H", 0.6667, 0.6667, 0.3375], ["H", 0.8333, 0.0, 0.3375], ["H", 0.6667, 0.1667, 0.3375], ["H", 0.8333, 0.5, 0.3375], ["H", 0.0, 0.8333, 0.3375], ["H", 0.0, 0.3333, 0.3375], ["Si", 0.9979, 0.4995, 0.0], ["Si", 0.1691, 0.8346, 0.9986], ["Si", 0.0032, 0.0018, 0.9995], ["Si", 0.1677, 0.333, 0.0003], ["Si", 0.3355, 0.667, 0.9998], ["Si", 0.337, 0.1682, 0.0005], ["Si", 0.5004, 0.5006, 0.9999], ["Si", 0.6699, 0.8301, 0.9985], ["Si", 0.5016, 0.9979, 0.0003], ["Si", 0.6616, 0.3275, 0.0019], ["Si", 0.8319, 0.6645, 0.0013], ["Si", 0.8301, 0.1666, 0.9991], ["C", 0.1672, 0.667, 0.0126], ["C", 0.3346, 0.9995, 0.0134], ["C", 0.1681, 0.1669, 0.0135], ["C", 0.3332, 0.5001, 0.0135], ["C", 0.5027, 0.8315, 0.0129], ["C", 0.4996, 0.3344, 0.0143], ["C", 0.6668, 0.6654, 0.014], ["C", 0.8347, 0.0005, 0.0121], ["C", 0.6657, 0.1638, 0.0144], ["C", 0.8318, 0.4973, 0.0139], ["C", 0.0014, 0.8336, 0.0127], ["C", 0.9996, 0.3327, 0.0128], ["Si", 0.1669, 0.6669, 0.0539], ["Si", 0.3334, 0.9998, 0.0541], ["Si", 0.1667, 0.1667, 0.0543], ["Si", 0.3332, 0.5001, 0.0543], ["Si", 0.5006, 0.8327, 0.0539], ["Si", 0.4998, 0.3337, 0.0546], ["Si", 0.6663, 0.6663, 0.0544], ["Si", 0.8334, 1.0, 0.0536], ["Si", 0.6664, 0.1657, 0.0546], ["Si", 0.833, 0.4994, 0.0546], ["Si", 0.0006, 0.8338, 0.054], ["Si", 0.9998, 0.3331, 0.054], ["C", 0.1667, 0.5, 0.0678], ["C", 0.3333, 0.8333, 0.0678], ["C", 0.1667, 1.0, 0.0678], ["C", 0.3333, 0.3333, 0.0678], ["C", 0.5, 0.6667, 0.0678], ["C", 0.5, 0.1667, 0.0678], ["C", 0.6667, 0.5, 0.0678], ["C", 0.8333, 0.8333, 0.0678], ["C", 0.6667, 1.0, 0.0678], ["C", 0.8333, 0.3333, 0.0678], ["C", 0.0, 0.6667, 0.0678], ["C", 0.0, 0.1667, 0.0678], ["Si", 0.1667, 0.5, 0.1087], ["Si", 0.3333, 0.8333, 0.1087], ["Si", 0.1667, 1.0, 0.1087], ["Si", 0.3333, 0.3333, 0.1087], ["Si", 0.5, 0.6667, 0.1087], ["Si", 0.5, 0.1667, 0.1087], ["Si", 0.6667, 0.5, 0.1087], ["Si", 0.8333, 0.8333, 0.1087], ["Si", 0.6667, 1.0, 0.1087], ["Si", 0.8333, 0.3333, 0.1087], ["Si", 0.0, 0.6667, 0.1087], ["Si", 0.0, 0.1667, 0.1087], ["C", 0.1667, 0.6667, 0.1223], ["C", 0.3333, 0.0, 0.1223], ["C", 0.1667, 0.1667, 0.1223], ["C", 0.3333, 0.5, 0.1223], ["C", 0.5, 0.8333, 0.1223], ["C", 0.5, 0.3333, 0.1223], ["C", 0.6667, 0.6667, 0.1223], ["C", 0.8333, 0.0, 0.1223], ["C", 0.6667, 0.1667, 0.1223], ["C", 0.8333, 0.5, 0.1223], ["C", 0.0, 0.8333, 0.1223], ["C", 0.0, 0.3333, 0.1223], ["Si", 0.1667, 0.6667, 0.1631], ["Si", 0.3333, 0.0, 0.1631], ["Si", 0.1667, 0.1667, 0.1631], ["Si", 0.3333, 0.5, 0.1631], ["Si", 0.5, 0.8333, 0.1631], ["Si", 0.5, 0.3333, 0.1631], ["Si", 0.6667, 0.6667, 0.1631], ["Si", 0.8333, 0.0, 0.1631], ["Si", 0.6667, 0.1667, 0.1631], ["Si", 0.8333, 0.5, 0.1631], ["Si", 0.0, 0.8333, 0.1631], ["Si", 0.0, 0.3333, 0.1631], ["C", 1.0, 0.5, 0.1766], ["C", 0.1667, 0.8333, 0.1766], ["C", 0.0, 0.0, 0.1766], ["C", 0.1667, 0.3333, 0.1766], ["C", 0.3333, 0.6667, 0.1766], ["C", 0.3333, 0.1667, 0.1766], ["C", 0.5, 0.5, 0.1766], ["C", 0.6667, 0.8333, 0.1766], ["C", 0.5, 1.0, 0.1766], ["C", 0.6667, 0.3333, 0.1766], ["C", 0.8333, 0.6667, 0.1766], ["C", 0.8333, 0.1667, 0.1766], ["Si", 1.0, 0.5, 0.2175], ["Si", 0.1667, 0.8333, 0.2175], ["Si", 0.0, 0.0, 0.2175], ["Si", 0.1667, 0.3333, 0.2175], ["Si", 0.3333, 0.6667, 0.2175], ["Si", 0.3333, 0.1667, 0.2175], ["Si", 0.5, 0.5, 0.2175], ["Si", 0.6667, 0.8333, 0.2175], ["Si", 0.5, 1.0, 0.2175], ["Si", 0.6667, 0.3333, 0.2175], ["Si", 0.8333, 0.6667, 0.2175], ["Si", 0.8333, 0.1667, 0.2175], ["C", 0.1667, 0.6667, 0.2311], ["C", 0.3333, 0.0, 0.2311], ["C", 0.1667, 0.1667, 0.2311], ["C", 0.3333, 0.5, 0.2311], ["C", 0.5, 0.8333, 0.2311], ["C", 0.5, 0.3333, 0.2311], ["C", 0.6667, 0.6667, 0.2311], ["C", 0.8333, 0.0, 0.2311], ["C", 0.6667, 0.1667, 0.2311], ["C", 0.8333, 0.5, 0.2311], ["C", 0.0, 0.8333, 0.2311], ["C", 0.0, 0.3333, 0.2311], ["H", 0.1667, 0.6667, 0.2542], ["H", 0.3333, 0.0, 0.2542], ["H", 0.1667, 0.1667, 0.2542], ["H", 0.3333, 0.5, 0.2542], ["H", 0.5, 0.8333, 0.2542], ["H", 0.5, 0.3333, 0.2542], ["H", 0.6667, 0.6667, 0.2542], ["H", 0.8333, 0.0, 0.2542], ["H", 0.6667, 0.1667, 0.2542], ["H", 0.8333, 0.5, 0.2542], ["H", 0.0, 0.8333, 0.2542], ["H", 0.0, 0.3333, 0.2542], ["O", 0.161, 0.8294, 0.6286], ["Y", 0.8149, 0.608, 0.7172], ["O", 0.2009, 0.397, 0.8503], ["O", 0.1961, 0.1786, 0.9122], ["O", 0.0397, 0.7406, 0.7429], ["O", 0.6241, 0.9915, 0.8525], ["Y", 0.4139, 0.8795, 0.8707], ["O", 0.6477, 0.9901, 0.6744], ["O", 0.4684, 0.7141, 0.7427], ["O", 0.4267, 0.4592, 0.9075], ["O", 0.6636, 0.8377, 0.6271], ["O", 0.5164, 0.3743, 0.8482], ["O", 0.5083, 0.1932, 0.6764], ["Mg", 0.1588, 0.5037, 0.9474], ["Y", 0.4118, 0.7783, 0.7862], ["Mg", 0.7558, 0.9899, 0.8233], ["O", 0.7828, 0.6269, 0.7882], ["O", 0.3325, 0.6691, 0.6269], ["Mg", 0.2026, 0.8483, 0.8211], ["O", 0.4375, 0.1848, 0.7402], ["O", 0.1703, 0.3369, 0.9641], ["Y", 0.9771, 0.1734, 0.9328], ["O", 0.0969, 0.0267, 0.7587], ["O", 0.6715, 0.3376, 0.6271], ["Mg", 0.1592, 0.6525, 0.6521], ["Mg", 0.0144, 0.5548, 0.759], ["Mg", 0.9949, 0.3354, 0.6492], ["Y", 0.8214, 0.4861, 0.8137], ["Y", 0.6625, 0.6633, 0.6557], ["O", 0.732, 0.4048, 0.9117], ["O", 0.4892, 0.6739, 0.6788], ["Mg", 0.3458, 0.3302, 0.9426], ["Mg", 0.1428, 0.7099, 0.7087], ["O", 0.4107, 0.765, 0.9088], ["Mg", 0.9589, 0.8133, 0.7743], ["O", 0.3625, 0.3643, 0.6788], ["O", 0.8864, 0.5572, 0.8578], ["Y", 0.6388, 0.8632, 0.71], ["O", 0.339, 0.9428, 0.7885], ["Mg", 0.9987, 0.8282, 0.6544], ["O", 0.8395, 0.6677, 0.6279], ["Mg", 0.8059, 0.9825, 0.7668], ["O", 0.822, 0.1717, 0.9637], ["Mg", 0.7754, 0.0194, 0.8802], ["O", 0.0164, 0.0082, 0.9632], ["O", 0.3012, 0.738, 0.8315], ["Y", 0.335, 0.9965, 0.6617], ["Mg", 0.3314, 0.5069, 0.6492], ["O", 0.3404, 0.1748, 0.9654], ["Mg", 0.2792, 0.0211, 0.7567], ["O", 0.5877, 0.4825, 0.7373], ["Mg", 0.2447, 0.0456, 0.8887], ["Y", 0.9975, 0.0211, 0.7146], ["O", 0.3335, 0.6675, 0.9635], ["Mg", 0.6009, 0.4669, 0.888], ["O", 0.0329, 0.5209, 0.7994], ["O", 0.1419, 0.9956, 0.6816], ["O", 0.3632, 0.531, 0.7964], ["O", 0.9917, 0.9939, 0.6285], ["Mg", 0.2342, 0.3689, 0.8898], ["Y", 0.9411, 0.3112, 0.7125], ["O", 0.8212, 0.8419, 0.6835], ["O", 0.1653, 0.482, 0.6741], ["Y", 0.1491, 0.2446, 0.7741], ["Mg", 0.8104, 0.4856, 0.9499], ["O", 0.1655, 0.341, 0.6258], ["Mg", 0.5111, 0.3377, 0.6494], ["O", 0.8441, 0.3327, 0.6747], ["O", 0.1353, 0.5433, 0.7303], ["O", 0.4915, 0.5003, 0.9648], ["O", 0.3908, 0.0218, 0.912], ["Y", 0.5978, 0.6312, 0.7699], ["Mg", 0.0503, 0.0481, 0.8238], ["O", 0.8213, 0.0761, 0.7307], ["O", 0.6563, 0.3186, 0.9668], ["Y", 0.3068, 0.5148, 0.7114], ["O", 0.7983, 0.1916, 0.9002], ["Mg", 0.6694, 0.173, 0.6562], ["O", 0.3056, 0.8011, 0.6808], ["O", 0.3353, 0.1701, 0.6275], ["O", 0.8296, 0.6558, 0.966], ["O", 0.4952, 0.9981, 0.6279], ["Y", 0.1726, 0.1867, 0.6572], ["Mg", 0.1905, 0.5299, 0.8236], ["Y", 0.447, 0.1755, 0.8216], ["O", 0.8852, 0.9713, 0.8515], ["O", 0.7237, 0.6781, 0.8977], ["O", 0.2608, 0.2041, 0.8106], ["O", 0.6766, 0.4955, 0.6785], ["Mg", 0.8227, 0.0081, 0.6523], ["O", 0.4916, 0.4944, 0.6265], ["Mg", 0.4868, 0.3169, 0.7064], ["O", 0.8325, 0.1675, 0.627], ["Y", 0.8731, 0.819, 0.9337], ["Y", 0.9104, 0.412, 0.8887], ["O", 0.9809, 0.1608, 0.6779], ["Y", 0.5228, 0.6695, 0.9307], ["Mg", 0.3626, 0.4038, 0.8298], ["O", 0.6779, 0.8153, 0.9635], ["O", 0.0243, 0.8518, 0.8181], ["O", 0.0918, 0.4076, 0.9107], ["Mg", 0.628, 0.3178, 0.7559], ["O", 0.939, 0.1065, 0.7969], ["O", 0.3054, 0.9993, 0.852], ["Mg", 0.3479, 0.8492, 0.9411], ["O", 0.9919, 0.5005, 0.9641], ["O", 0.0555, 0.8708, 0.9012], ["Mg", 0.8376, 0.4928, 0.6541], ["O", 0.8281, 0.4207, 0.7391], ["Y", 0.9046, 0.7781, 0.8654], ["Mg", 0.4886, 0.8304, 0.6518], ["O", 0.8299, 0.9695, 0.9146], ["O", 0.1428, 0.2846, 0.7294], ["O", 0.1804, 0.8456, 0.9629], ["O", 0.7982, 0.8123, 0.7446], ["O", 0.9884, 0.6625, 0.6795], ["O", 0.6394, 0.8623, 0.792], ["O", 0.6446, 0.2865, 0.7971], ["Mg", 0.1964, 0.0184, 0.9431], ["O", 0.9995, 0.5023, 0.6269], ["Y", 0.6244, 0.163, 0.9331], ["O", 0.5045, 0.9937, 0.965]]}, "definitions": "The barrier for holes is the channel's valence edge less the insulator's, and that for electrons is the insulator's conduction edge less the channel's. By our own rule, the glass's valence edge passes over one filled level for every 20 anions, which in oxides usually puts it 0.2 to 0.7 eV under the highest, and with nitrogen can put it further. Its conduction edge passes over up to as many empty levels that are spread over fewer than ten atoms.", "run_times": ["r²SCAN and HSE06 on the channel's crystal (8 atoms): 8 s on 16 vCPUs (Intel Xeon).", "melt, quench and vibrations of the glass with PET-MAD, 6 runs (110 atoms): 3,032 to 3,095 s each on 4 vCPUs (AMD EPYC).", "r²SCAN relaxation of the glass in the DFT code, 6 runs (110 atoms): 83 to 278 s each on 16 vCPUs (AMD EPYC, Intel Xeon).", "levels of the glass in the DFT code, once with HSE06 and twice with dielectric-dependent PBE0, 6 runs (110 atoms): 227 to 669 s each on 16 vCPUs (AMD EPYC, Intel Xeon).", "melt and quench of the insulator on the channel with PET-MAD, 10 runs (290 atoms): 727 to 2,215 s each on 16 vCPUs (AMD EPYC, Intel Xeon).", "r²SCAN relaxation of the stack in the DFT code, 10 runs (386 atoms): 258 to 1,148 s each on 16 vCPUs (AMD EPYC, Intel Xeon)."]}